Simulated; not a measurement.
{"formula": "Cd2GeO4", "space_group": "Pnma", "property": "relaxed structure and ground state", "method": {"name": "revPBE", "program": "dft", "in_general": "The crystal is relaxed with density functional theory in a plane-wave PAW code, using revPBE, a GGA functional, with spin. DFT starts from a learned potential's guess (PET-MAD or PET-OMat) where that lies near the starting structure, and from the starting structure too where the guess goes far. A few collinear magnetic orders are tried wherever a moment survives, and the relaxation keeps the starting symmetry unless such an order lowers it. All this is at 0 K, for perfectly ordered crystals, without zero-point energy, spin–orbit coupling, a Hubbard U or long-range dispersion forces."}, "values": {"volume_Å3_per_atom": 14.73, "density_g_per_cm3": 5.82, "formation_energy_eV_per_atom": -1.247, "band_gap_eV": 1.14, "least_direct_gap_eV": 1.14, "magnetic_order": "none"}, "structure": {"cell": {"a": 11.518, "b": 6.738, "c": 5.315}, "sites": [["Cd", "4a", 0, 0, 0], ["Cd", "4c", 0.2195, 0.25, 0.4907], ["Ge", "4c", 0.4026, 0.25, 0.9321], ["O", "4c", 0.0465, 0.25, 0.7113], ["O", "4c", 0.403, 0.25, 0.2659], ["O", "8d", 0.1639, 0.5396, 0.28]], "relaxed_in": "revPBE", "starting_structure": "a measured one from the Crystallography Open Database", "before_relaxation": {"space_group": "Pnma", "cell": {"a": 11.12, "b": 6.57, "c": 5.19}, "sites": [["Cd", "4a", 0, 0, 0], ["Cd", "4c", 0.221, 0.25, 0.478], ["Ge", "4c", 0.4, 0.25, 0.93], ["O", "4c", 0.041, 0.25, 0.706], ["O", "4c", 0.4, 0.25, 0.254], ["O", "8d", 0.164, 0.528, 0.276]]}}, "measured": ["Measured at an unlisted temperature: a = 11.120 Å, b = 6.570 Å and c = 5.190 Å (Kristallografiya 17, 217, 1972; COD 1525661). The relaxed volume is 8.8% larger. In the measured cell, the relaxed fractional coordinates put every atom within 0.08 Å of its measured place."], "notes_on_the_results": {"notes": ["Relaxed Cd₂GeO₄: space group Pnma, 28 atoms in the primitive cell, 14.73 Å³ per atom, 5.82 g/cm³", "Neighbours: Cd1 has 6 O (2 at 2.34, 2 at 2.37 and 2 at 2.42 Å) [CdO₆ octahedron, angles 72 to 108°]. Cd2 has 6 O at 2.31 to 2.49 Å [CdO₆ octahedron, angles 70 to 113°]. Ge has 4 O (1 at 1.77, 2 at 1.80 and 1 at 1.82 Å) [GeO₄ tetrahedron, angles 101 to 117°]. O1 has 1 Ge at 1.82 Å and 3 Cd (1 at 2.31 and 2 at 2.34 Å). O2 has 1 Ge at 1.77 Å and 3 Cd (2 at 2.37 and 1 at 2.43 Å). O3 has 1 Ge at 1.80 Å and 3 Cd (1 at 2.34, 1 at 2.42 and 1 at 2.49 Å). The shortest Cd–Ge distance is 3.06 Å and Cd–Cd 3.37 Å.", "Formation energy: −1.247 eV per atom, from hcp Cd (space group P6_3/mmc), Ge (space group Fd-3m) and O₂ molecules.", "Magnetism: no moments survive from a start with parallel spins.", "Band gap (revPBE): 1.14 eV, direct, at Γ."]}, "run_times": {"this_calculation": ["The learned potential PET-MAD, first guess at the structure, which DFT may not use (28 atoms): 11 s on 4 vCPUs (AMD EPYC).", "revPBE single point, 2 runs (28 atoms): 33 s (24 k-points, spin-polarised) and 37 s (108 k-points) on 4 vCPUs (Intel Xeon).", "revPBE relaxation (28 atoms, 24 k-points, 6 steps): 28 s on 4 vCPUs (Intel Xeon).", "revPBE single point with band energies (28 atoms, 24 k-points, bands at 62 k-points): 17 s on 16 vCPUs (Intel Xeon).", "revPBE single point with band energies (28 atoms, 24 k-points, bands at 14 k-points): 10 s on 4 vCPUs (AMD EPYC).", "Together these used 12 vCPU-minutes."]}}